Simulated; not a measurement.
{"formula": "ScZnAl", "space_group": "P6_3/mmc", "property": "optical response and colour of a metal", "method": {"name": "r²SCAN", "program": "dft", "known_error": "In our tests on 21 metals, its reflectance near 633 nm missed the measured one by 4 percentage points in the median, but by 19 to 28 in copper, TiN and AuAl₂, and in an earlier test by 38 in VN."}, "notes": ["The spectrum is that of independent particles, without local fields or spin–orbit coupling. The free electrons' damping isn't calculated, but taken as 0.1 eV. The transitions between bands are smeared by 0.1 eV, and their lifetimes, which would smooth peaks and dips, are left out.", "A reflectance is a flat surface's at normal incidence, and the colour is that of its mirror reflection in daylight. They and ε are means over polarisations. The film is free-standing and has that mean ε, and the sunlight is AM1.5G. The sphere is far smaller than the wavelength, and a value for a range is a mean over photon energy. The dip is the lowest clear local minimum from 390 to 750 nm, and its place is only rough.", "These are the figures of the magnetic order that is given, and can change much with that order. The plasma energy and colour can be far off if the moments are false.", "The lowest plasmon is taken as the first energy at which ε₁ rises through zero with an ε₂ under 2, or under 5 if that zero is sharp. The strongest peak of energy loss can lie far higher. Over 8 eV ε₁ often grazes zero, so the plasmon can be many eV wide, and another zero could have counted. Its energy hasn't been tested against measurement."], "caution": "The crystal's structure or ground state is in some doubt; see the notes after the results.", "structure": {"cell": {"a": 4.366, "c": 6.418}, "sites": [["Sc", "2a", 0, 0, 0], ["Zn", "2c", "1/3", "2/3", 0.25], ["Al", "2d", "1/3", "2/3", 0.75]], "relaxed_in": "r²SCAN", "starting_structure": "a calculated one from the Alexandria database"}, "values": {"unscreened_plasma_energy_of_free_electrons_eV": 5.15, "least_unscreened_plasma_energy_over_polarisations_eV": 4.81, "polarisation_of_plasmon_and_onset": "along c", "lowest_plasmon_eV": 14.5, "interband_onset_eV": null, "reflectance_percent": {"450 nm": 39, "550 nm": 46, "633 nm": 51, "650 nm": 52}, "permittivity_at_633_nm": {"ε1": -0.94, "ε2": 13}, "dip_in_reflectance": {"wavelength_nm": 420, "reflectance_percent": 38}, "interband_ε2": {"0.5 eV": 21, "0.75 eV": 20, "1 eV": 20, "1.25 eV": 22, "1.5 eV": 22, "2 eV": 13, "3 eV": 11, "5 eV": 12}, "plasmonic_quality_−ε1/ε2_at_633_nm": 0.07, "colour_CIELAB": {"L*": 74, "a*": 2, "b*": 9, "C*": 9}, "sunlight_absorbed_by_an_opaque_piece_percent": 45, "daylight_through_a_10_nm_film_percent": 35, "width_of_hyperbolic_range_eV": 0.0, "absorption_of_a_small_sphere_in_water_um2_per_um3": {"400 to 700 nm": 18, "700 to 1350 nm": 6.4}, "mean_interband_ε2_from_800_to_2500_nm": 21}, "ground_state": {"method": "r²SCAN", "program": "dft", "energy_above_hull_meV_per_atom": 16, "magnetic_order": "ferromagnetic", "kind_of_order_is_decided_in_this_method": false}, "notes_on_the_results": {"notes": ["The free electrons' plasma energy is 5.15 eV (4.8 across c and 5.8 along c). The plasmon is given for light polarised along c, where the crystal conducts best. That polarisation's ε₁ first rises through zero at 2.50 eV, but with an ε₂ of 6.8 that is too damped to count as a plasmon. The lowest zero that is sharp, or has little loss, is the plasmon at 14.50 eV.", "Up to 8 eV, the mean ε₂ of the transitions between bands has local peaks of 23 at 1.4 eV and 18 at 3.6 eV. For light polarised along c, the ε₂ of the transitions between bands is already over 1 at 0.3 eV, the lowest energy that is looked at, so no onset is given. A clear window, in which it stays under 1 just above the plasmon, is looked for only where the plasmon lies under 5 eV.", "At 633 nm, by axis, ε is 2.4 + 14i across c and −7.5 + 11i along c. Depending on the polarisation, it reflects 46% across c and 62% along c, a contrast of 16 points.", "Between 0.5 and 5 eV, a small sphere of it in water absorbs with its most prominent peak at 2.44 eV, where its cross-section for each volume is 22 μm² per μm³ and ε is −1.1 + 6.8i for the polarisation that absorbs most. By 5 eV that cross-section has risen further, to 45. The sphere's plasmon needs ε₁ near −3.5 and a small ε₂.", "From 1.77 eV to 2.49 eV, ε₁ is negative for one polarisation and positive for another, and that is the widest of several such stretches. But to count as hyperbolic it has to be larger in size than ε₂ in both, and no such range is 0.05 eV wide. Within that stretch it comes nearest at 2.36 eV, where ε is 3.4 + 14i across c and −2.5 + 7.4i along c.", "The remaining notes are on the crystal's structure and ground state.", "The crystal lies 16 meV per atom above another structure of this formula, one from our own calculations in space group P6_3mc.", "The magnetic order is undecided, since the lowest states are too close to rank with confidence. DFT often gives a metal weak moments that the real one lacks, so this one's may not be real."]}, "run_times": {"this_property": ["r²SCAN single point with independent-particle optics (6 atoms, 968 k-points, 69 bands, k·p interpolation between the k-points, spin-polarised): 2.6 min on 4 vCPUs (AMD EPYC)."]}}